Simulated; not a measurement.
{"series": "Wet etching by HF, with 3 further water molecules: Si–OSiH₃, with F or CH₃ on the centre", "what_changes": "the number of CH₃ groups on the centre", "about": "These values are gathered from the members' own records, and the series may have further members that aren't given here. A pair of members is compared in the methods that have both. The methods disagree on it if two put it in opposite orders, each by more than any stated margin, and it's otherwise too close to tell if one is within that margin. Signs are counted likewise. A percentage is null where the mean size is within the margin. Agreement between methods doesn't show that they're right.", "quantities": [{"quantity": "the free-energy barrier at 25 °C, in kJ/mol, as the largest rise from the separate reactants, their complex or an intermediate", "methods_and_checks": ["Each cluster is a free molecule, whose name gives the bond that breaks after a dash, or as atoms 1 and 2 of its SMILES, and one step's rate isn't a film's etch rate. The functionals' values are def2-TZVPD single points by PySCF 2.15.1, in SMD water unless another continuum is named, on B3LYP-D4's structures, which a learned potential proposed, and with B3LYP-D4's vibrations. Any CCSD(T) is Psi4 1.11's DLPNO, with MP2's correction to the basis limit and ωB97M-V's solvation. The separate reactants are the cluster alone, and the etchant with its waters, each at 1 mol/L but for water, which is pure. Every method's barrier is along the path whose top is the lowest found by ωB97M-V, though it may start from a minimum beside that path, and every method's highest free energy is on that same path, which needn't be the lowest by the other methods. These calculations missed their check against measurements. ωB97M-V's barriers are 13 kJ/mol (17%) off on average for molecules in water, and order 49 of 53 clearly different pairs rightly, but its differences are about as far off as the measured ones are large. Against films' etch rates it's 27 kJ/mol (30%) off for Si, Ge and their compounds, and 44 (54%) too low for metals' oxides. It orders only 24 of 35 clear pairs of films rightly, and wrongly makes nitride faster than silica in dilute HF, and Ge slower than Si in H₂O₂."], "members": [{"member": "SiF₃–OSiH₃", "note": "Associative.", "ωB97M-V": 33.7, "PBE0-D3(BJ)": 37.6, "r²SCAN-D4": 28.6, "LC-ωPBE-D3(BJ)": 37.8, "CCSD(T)": 44.5, "ωB97M-V in C-PCM": 44.2}, {"member": "Si(CH₃)F₂–OSiH₃", "note": "Associative.", "ωB97M-V": 52.0, "PBE0-D3(BJ)": 56.0, "r²SCAN-D4": 48.7, "LC-ωPBE-D3(BJ)": 54.3, "CCSD(T)": 63.7, "ωB97M-V in C-PCM": 62.0}, {"member": "Si(CH₃)₂F–OSiH₃", "note": "Associative.", "ωB97M-V": 68.8, "PBE0-D3(BJ)": 71.6, "r²SCAN-D4": 64.7, "LC-ωPBE-D3(BJ)": 71.7, "CCSD(T)": 80.1, "ωB97M-V in C-PCM": 78.2}, {"member": "Si(CH₃)₃–OSiH₃", "note": "Associative.", "ωB97M-V": 106.4, "PBE0-D3(BJ)": 111.9, "r²SCAN-D4": 102.2, "LC-ωPBE-D3(BJ)": 111.0, "CCSD(T)": 120.6, "ωB97M-V in C-PCM": 121.8}], "agreement": {"margin": 4.0, "all methods": {"on_each_member's_sign": {"agree": 4, "disagree": 0}, "on_each_pair's_order": {"agree": 6, "disagree": 0}}, "PBE0-D3(BJ) against ωB97M-V": {"on_each_member's_sign": {"agree": 4, "disagree": 0}, "on_each_pair's_order": {"agree": 6, "disagree": 0}, "mean_difference": 4.05, "mean_absolute_difference_as_percent_of_the_mean_size": 6.2, "mean_absolute_difference_in_changes_between_members_as_percent_of_their_mean_size": 3.5}, "r²SCAN-D4 against ωB97M-V": {"on_each_member's_sign": {"agree": 4, "disagree": 0}, "on_each_pair's_order": {"agree": 6, "disagree": 0}, "mean_difference": -4.17, "mean_absolute_difference_as_percent_of_the_mean_size": 6.4, "mean_absolute_difference_in_changes_between_members_as_percent_of_their_mean_size": 2.3}, "LC-ωPBE-D3(BJ) against ωB97M-V": {"on_each_member's_sign": {"agree": 4, "disagree": 0}, "on_each_pair's_order": {"agree": 6, "disagree": 0}, "mean_difference": 3.47, "mean_absolute_difference_as_percent_of_the_mean_size": 5.3, "mean_absolute_difference_in_changes_between_members_as_percent_of_their_mean_size": 3.4}, "CCSD(T) against ωB97M-V": {"on_each_member's_sign": {"agree": 4, "disagree": 0}, "on_each_pair's_order": {"agree": 6, "disagree": 0}, "mean_difference": 12.0, "mean_absolute_difference_as_percent_of_the_mean_size": 18.4, "mean_absolute_difference_in_changes_between_members_as_percent_of_their_mean_size": 4.5}, "ωB97M-V in C-PCM against ωB97M-V": {"on_each_member's_sign": {"agree": 4, "disagree": 0}, "on_each_pair's_order": {"agree": 6, "disagree": 0}, "mean_difference": 11.3, "mean_absolute_difference_as_percent_of_the_mean_size": 17.4, "mean_absolute_difference_in_changes_between_members_as_percent_of_their_mean_size": 7.9}}}, {"quantity": "the path's highest free energy above the separate reactants at 25 °C, in kJ/mol", "methods_and_checks": ["Each cluster is a free molecule, whose name gives the bond that breaks after a dash, or as atoms 1 and 2 of its SMILES, and one step's rate isn't a film's etch rate. The functionals' values are def2-TZVPD single points by PySCF 2.15.1, in SMD water unless another continuum is named, on B3LYP-D4's structures, which a learned potential proposed, and with B3LYP-D4's vibrations. Any CCSD(T) is Psi4 1.11's DLPNO, with MP2's correction to the basis limit and ωB97M-V's solvation. The separate reactants are the cluster alone, and the etchant with its waters, each at 1 mol/L but for water, which is pure. Every method's barrier is along the path whose top is the lowest found by ωB97M-V, though it may start from a minimum beside that path, and every method's highest free energy is on that same path, which needn't be the lowest by the other methods. These calculations missed their check against measurements. ωB97M-V's barriers are 13 kJ/mol (17%) off on average for molecules in water, and order 49 of 53 clearly different pairs rightly, but its differences are about as far off as the measured ones are large. Against films' etch rates it's 27 kJ/mol (30%) off for Si, Ge and their compounds, and 44 (54%) too low for metals' oxides. It orders only 24 of 35 clear pairs of films rightly, and wrongly makes nitride faster than silica in dilute HF, and Ge slower than Si in H₂O₂."], "members": [{"member": "SiF₃–OSiH₃", "ωB97M-V": 33.7, "PBE0-D3(BJ)": 37.6, "r²SCAN-D4": 26.2, "LC-ωPBE-D3(BJ)": 37.8, "CCSD(T)": 44.5, "ωB97M-V in C-PCM": 44.2}, {"member": "Si(CH₃)F₂–OSiH₃", "ωB97M-V": 52.0, "PBE0-D3(BJ)": 56.0, "r²SCAN-D4": 48.7, "LC-ωPBE-D3(BJ)": 54.3, "CCSD(T)": 63.7, "ωB97M-V in C-PCM": 62.0}, {"member": "Si(CH₃)₂F–OSiH₃", "ωB97M-V": 68.8, "PBE0-D3(BJ)": 71.6, "r²SCAN-D4": 64.7, "LC-ωPBE-D3(BJ)": 71.7, "CCSD(T)": 80.1, "ωB97M-V in C-PCM": 78.2}, {"member": "Si(CH₃)₃–OSiH₃", "ωB97M-V": 106.4, "PBE0-D3(BJ)": 111.9, "r²SCAN-D4": 102.2, "LC-ωPBE-D3(BJ)": 111.0, "CCSD(T)": 120.6, "ωB97M-V in C-PCM": 121.8}], "agreement": {"margin": 4.0, "all methods": {"on_each_member's_sign": {"agree": 4, "disagree": 0}, "on_each_pair's_order": {"agree": 6, "disagree": 0}}, "PBE0-D3(BJ) against ωB97M-V": {"on_each_member's_sign": {"agree": 4, "disagree": 0}, "on_each_pair's_order": {"agree": 6, "disagree": 0}, "mean_difference": 4.05, "mean_absolute_difference_as_percent_of_the_mean_size": 6.2, "mean_absolute_difference_in_changes_between_members_as_percent_of_their_mean_size": 3.5}, "r²SCAN-D4 against ωB97M-V": {"on_each_member's_sign": {"agree": 4, "disagree": 0}, "on_each_pair's_order": {"agree": 6, "disagree": 0}, "mean_difference": -4.77, "mean_absolute_difference_as_percent_of_the_mean_size": 7.3, "mean_absolute_difference_in_changes_between_members_as_percent_of_their_mean_size": 5.4}, "LC-ωPBE-D3(BJ) against ωB97M-V": {"on_each_member's_sign": {"agree": 4, "disagree": 0}, "on_each_pair's_order": {"agree": 6, "disagree": 0}, "mean_difference": 3.47, "mean_absolute_difference_as_percent_of_the_mean_size": 5.3, "mean_absolute_difference_in_changes_between_members_as_percent_of_their_mean_size": 3.4}, "CCSD(T) against ωB97M-V": {"on_each_member's_sign": {"agree": 4, "disagree": 0}, "on_each_pair's_order": {"agree": 6, "disagree": 0}, "mean_difference": 12.0, "mean_absolute_difference_as_percent_of_the_mean_size": 18.4, "mean_absolute_difference_in_changes_between_members_as_percent_of_their_mean_size": 4.5}, "ωB97M-V in C-PCM against ωB97M-V": {"on_each_member's_sign": {"agree": 4, "disagree": 0}, "on_each_pair's_order": {"agree": 6, "disagree": 0}, "mean_difference": 11.3, "mean_absolute_difference_as_percent_of_the_mean_size": 17.4, "mean_absolute_difference_in_changes_between_members_as_percent_of_their_mean_size": 7.9}}}, {"quantity": "the free energy of the whole reaction with the neutral reagent, between separate molecules with no explicit water at 25 °C, in kJ/mol", "methods_and_checks": ["Each cluster is a free molecule, whose name gives the bond that breaks after a dash, or as atoms 1 and 2 of its SMILES, and one step's rate isn't a film's etch rate. The functionals' values are def2-TZVPD single points by PySCF 2.15.1, in SMD water unless another continuum is named, on B3LYP-D4's structures, which a learned potential proposed, and with B3LYP-D4's vibrations. Any CCSD(T) is Psi4 1.11's DLPNO, with MP2's correction to the basis limit and ωB97M-V's solvation. The separate reactants are the cluster alone, and the etchant with its waters, each at 1 mol/L but for water, which is pure.", "Against eight measured equilibria, ωB97M-V's net reactions are 28 kJ/mol (109%) too favourable for the four in which HF replaces a borate's OH, and 6 (47%) off on average for the rest.", "Against the NBS tables (Wagman et al., J. Phys. Chem. Ref. Data 11, Suppl. 2, 1982), ωB97M-V in SMD hydrates a lone HF 14 kJ/mol (43%) too weakly, and a water 4 kJ/mol (16%) too strongly, which by itself makes the side with HF too high."], "members": [{"member": "SiF₃–OSiH₃", "ωB97M-V": -10.3, "PBE0-D3(BJ)": -9.0, "r²SCAN-D4": -14.7, "LC-ωPBE-D3(BJ)": -5.9, "CCSD(T)": -10.4, "ωB97M-V in C-PCM": -7.1}, {"member": "Si(CH₃)F₂–OSiH₃", "ωB97M-V": -22.4, "PBE0-D3(BJ)": -21.0, "r²SCAN-D4": -25.9, "LC-ωPBE-D3(BJ)": -18.9, "CCSD(T)": -21.4, "ωB97M-V in C-PCM": -18.6}, {"member": "Si(CH₃)₂F–OSiH₃", "ωB97M-V": -32.0, "PBE0-D3(BJ)": -29.9, "r²SCAN-D4": -34.8, "LC-ωPBE-D3(BJ)": -28.6, "CCSD(T)": -29.8, "ωB97M-V in C-PCM": -28.3}, {"member": "Si(CH₃)₃–OSiH₃", "ωB97M-V": -36.6, "PBE0-D3(BJ)": -34.0, "r²SCAN-D4": -38.8, "LC-ωPBE-D3(BJ)": -33.3, "CCSD(T)": -33.9, "ωB97M-V in C-PCM": -33.4}], "agreement": {"margin": 4.0, "all methods": {"on_each_member's_sign": {"agree": 4, "disagree": 0}, "on_each_pair's_order": {"agree": 5, "disagree": 0, "too_close_to_tell": 1}}, "PBE0-D3(BJ) against ωB97M-V": {"on_each_member's_sign": {"agree": 4, "disagree": 0}, "on_each_pair's_order": {"agree": 6, "disagree": 0}, "mean_difference": 1.85, "mean_absolute_difference_as_percent_of_the_mean_size": 7.3, "mean_absolute_difference_in_changes_between_members_as_percent_of_their_mean_size": 5.2}, "r²SCAN-D4 against ωB97M-V": {"on_each_member's_sign": {"agree": 4, "disagree": 0}, "on_each_pair's_order": {"agree": 5, "disagree": 0, "too_close_to_tell": 1}, "mean_difference": -3.22, "mean_absolute_difference_as_percent_of_the_mean_size": 12.7, "mean_absolute_difference_in_changes_between_members_as_percent_of_their_mean_size": 8.2}, "LC-ωPBE-D3(BJ) against ωB97M-V": {"on_each_member's_sign": {"agree": 4, "disagree": 0}, "on_each_pair's_order": {"agree": 6, "disagree": 0}, "mean_difference": 3.65, "mean_absolute_difference_as_percent_of_the_mean_size": 14.4, "mean_absolute_difference_in_changes_between_members_as_percent_of_their_mean_size": 3.8}, "CCSD(T) against ωB97M-V": {"on_each_member's_sign": {"agree": 4, "disagree": 0}, "on_each_pair's_order": {"agree": 6, "disagree": 0}, "mean_difference": 1.45, "mean_absolute_difference_as_percent_of_the_mean_size": 5.9, "mean_absolute_difference_in_changes_between_members_as_percent_of_their_mean_size": 10.8}, "ωB97M-V in C-PCM against ωB97M-V": {"on_each_member's_sign": {"agree": 4, "disagree": 0}, "on_each_pair's_order": {"agree": 6, "disagree": 0}, "mean_difference": 3.48, "mean_absolute_difference_as_percent_of_the_mean_size": 13.7, "mean_absolute_difference_in_changes_between_members_as_percent_of_their_mean_size": 2.6}}}]}